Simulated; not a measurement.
{"formula": "CoIn2Te4", "space_group": "I-42m", "property": "magnetic ground state among collinear orders", "method": {"name": "r²SCAN+rVV10", "program": "dft", "known_error": "On insulators without a U in our tests, it told rightly whether a magnet has a net moment or is an antiferromagnet in 124 of 135, missed measured ordered moments by 0.4 μB on average, and gave an order to 9 of 22 that really have none. Its competing phases and elements may have used any of our builds. Put on one zero, their energies agreed within 0.13 meV per atom in nine of ten, but about one magnetic run in fifty ended in another state."}, "notes": ["The moments are spins alone, and a site's is that within a sphere whose radius is about 0.4 of its atom's shortest bond.", "The values with spin–orbit coupling rest on a further run, with no atom moved and the spins started along c. All the others leave it out.", "Without a U, the gap in r²SCAN+rVV10 of a compound with moments on an open d shell can be several times too narrow.", "r²SCAN puts the magnetic metals Cr, Fe and Co too low in energy beside many of their compounds, so this crystal's energy above the hull may be too high."], "caution": "Some of these results are doubtful; see the notes after them.", "values": {"magnetic_order": "antiferromagnetic", "kind_of_order_is_decided_in_this_method": true, "net_moment_μB_per_formula_unit": 0.0, "site_moments_μB": {"Co": [2.3, -2.3], "Te": [0.03, -0.03]}, "with_spin_orbit": {"sizes_of_spin_moments_μB": {"Co": 2.3}}, "without_it_on_the_same_k_points": {"sizes_of_spin_moments_μB": {"Co": 2.3}}, "list_of_orders": [{"order": "the ground state's order (spins opposed in half of the Co–Co pairs at 6.19 Å and half at 7.47 Å)", "energy_meV_per_magnetic_atom": -24}, {"order": "spins opposed in none of the Co–Co pairs at 6.19 Å and all at 7.47 Å", "energy_meV_per_magnetic_atom": -16.0}, {"order": "spins opposed in all of the Co–Co pairs at 6.19 Å and half at 7.47 Å", "energy_meV_per_magnetic_atom": -8.4}, {"order": "parallel spins", "energy_meV_per_magnetic_atom": 0}]}, "structure": {"cell": {"a": 6.189, "c": 12.114}, "sites": [["Co", "2a", 0, 0, 0], ["In", "4d", 0, 0.5, 0.25], ["Te", "8i", 0.2417, 0.2417, 0.3949]], "relaxed_in": "r²SCAN+rVV10", "starting_structure": "a calculated one from the Alexandria database"}, "ground_state": {"method": "r²SCAN+rVV10", "program": "dft", "energy_above_hull_meV_per_atom": 43}, "notes_on_the_results": {"notes": ["By their coarse meshes of k-points, the list's energies can be several meV off.", "Spins are opposed in half of the Co–Co pairs at 6.19 Å and in half at 7.47 Å. The spins form alternating (101) layers, 5.5 Å apart. With its spins parallel, the net moment is 3.00 μB per formula unit, which counts the spin outside the spheres too.", "This is the lowest state found from five collinear starts. The list's distances and energies, per Co, are from rougher runs with fewer k-points, on the structure relaxed from parallel spins. With the full k-points, and relaxed only where that promised a gain, this state lies 23 meV per Co below parallel spins. Relaxing this order promised next to no gain, so its structure is the one to which the parallel start relaxed. The list leaves out the state without moments, which lies at +1534."]}}